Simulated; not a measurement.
{"formula": "Cs4Mn3Cl10", "space_group": "I4/mmm", "property": "magnetic ordering temperature, exchange couplings and magnons", "method": {"name": "r²SCAN+U+rVV10 (U = 1.7 eV on Mn) fit to collinear orders' energies, with a classical Monte Carlo", "program": "The DFT code and UppASD 6.0.2", "known_error": "On oxides and fluorides with a U it was mostly too low, and came within a quarter of the measured ordering temperature for 7 of 9 in our first test but only 1 of 11 in a second, where it gave 0.1 to 2 times the measured one, and it was far too high for a ferromagnetic iodide."}, "notes": ["The couplings are from the energies of collinear orders, with the relaxed crystal held. 14 runs were made, in cells of up to 34 atoms. The k-meshes have 15 to 25 points.", "The Curie–Weiss temperature is much rougher than an ordering temperature, and can have the wrong sign where couplings compete.", "A coupling's neighbours are the number of such pairs that an atom of its first site has, on average.", "With the same couplings, quantum spins S would have mean-field and Curie–Weiss temperatures (S + 1)/S times as large as these classical ones.", "With a U the couplings and magnons may still be too strong. Classical spins order too low, which can hide that in the temperature.", "An element's sites are numbered as they come in the structure.", "The remaining notes are on the crystal's structure and ground state.", "In our tests on five chlorides and bromides, the gap in r²SCAN with a U was up to 1.5 eV too narrow.", "r²SCAN+U+rVV10 can choose the wrong magnetic order, or give one to a crystal that really has none."], "caution": "Some of these results are doubtful; see the notes after them.", "structure": {"cell": {"a": 5.099, "c": 37.121}, "sites": [["Cs", "4e", 0, 0, 0.2987], ["Cs", "4e", 0, 0, 0.4322], ["Mn", "2a", 0, 0, 0], ["Mn", "4e", 0, 0, 0.1381], ["Cl", "4c", 0, 0.5, 0], ["Cl", "4e", 0, 0, 0.0686], ["Cl", "4e", 0, 0, 0.2056], ["Cl", "8g", 0, 0.5, 0.1363]], "relaxed_in": "r²SCAN+U+rVV10 (U = 1.7 eV on Mn)", "starting_structure": "a calculated one from the Alexandria database"}, "values": {"neel_temperature_K": 61, "mean_field_temperature_K": 110, "curie_weiss_temperature_K": -134, "model_keeps_the_order": true, "magnon_bandwidth_meV": 12, "fastest_magnon_speed_km_per_s": 5.5, "mean_spins_with_what_they_induce_μB": {"Mn1": 5.0, "Mn2": 5.0}, "chief_couplings": [{"pair": "Mn1–Mn1", "distance_Å": 5.1, "neighbours": 4, "spins": "opposed", "J_meV": -5.9}, {"pair": "Mn1–Mn1", "distance_Å": 7.21, "neighbours": 4, "spins": "parallel", "J_meV": -0.31}, {"pair": "Mn2–Mn2", "distance_Å": 5.1, "neighbours": 4, "spins": "opposed", "J_meV": -6.18}, {"pair": "Mn2–Mn2", "distance_Å": 7.21, "neighbours": 4, "spins": "parallel", "J_meV": -0.29}, {"pair": "Mn1–Mn2", "distance_Å": 5.13, "neighbours": 2, "spins": "opposed", "J_meV": -5.31}, {"pair": "Mn1–Mn2", "distance_Å": 7.23, "neighbours": 8, "spins": "parallel", "J_meV": -0.36}]}, "ground_state": {"method": "r²SCAN+U+rVV10", "program": "dft", "energy_above_hull_meV_per_atom": 2, "magnetic_order": "antiferromagnetic"}, "notes_on_the_results": {"notes": ["They are fitted to E = −Σ J e·e over pairs of unit vectors, so a positive J favours parallel spins. There are 8 couplings, out to 9.1 Å, which take in those of longer bonds. Of the couplings, 2 are too small to tell from none, and taken as none. The fit misses the energies by 0.10 meV per spin, where those energies span 32 meV per spin.", "All of one atom's couplings add up to: Mn1 +30.1, Mn2 +27.4 meV. In such a sum each counts as positive where it favours this order. In the model, parallel spins lie 31 meV per spin above this order, with the structure held.", "In the model this order is stable against every small turn, so no spiral, canting or other order lies lower.", "In one direction its order has next to no stiffness, since its layers or chains are hardly coupled or since couplings cancel, and a lone layer or chain of such spins never quite orders. So the Monte Carlo's figure is only an estimate: the temperature at which the order spreads across the finite sample that was simulated, or across one of its layers. Whether and where the real crystal orders would depend on its anisotropy and on quantum fluctuations, which are left out.", "The magnons are from linear spin-wave theory without anisotropy. The long waves' speed in the slowest direction couldn't be settled."]}, "run_times": {"this_property": ["r²SCAN+U+rVV10 single point, 11 runs (34 atoms, spin-polarised): from 9 s (15 k-points) to 22 s (24 k-points) on 16 vCPUs, summing to 3.1 min.", "r²SCAN+U+rVV10 single point, 3 runs (17 atoms, 25 k-points, spin-polarised): 26 to 37 s each on 4 vCPUs (Intel Xeon), summing to 90 s.", "UppASD, classical Heisenberg Monte Carlo temperature scan with the model's ground state and spin waves (6 spins and 44 couplings per cell, supercells of some thousands of spins): 28 s on 16 vCPUs (Intel Xeon).", "Together these used 63 vCPU-minutes."]}}